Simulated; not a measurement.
{"formula": "LuTaO4", "space_group": "I4_1/a", "property": "point defect", "of": {"defect": "interstitial H"}, "method": {"name": "r²SCAN supercell at one k-point, searched from several starting structures in PBEsol, corrected for its size, and set against HSE06's band edges", "program": "VASP 6.6.1, with our DFT code for the band edges and the permittivity, and pydefect 0.10.1 for the correction", "known_error": "Hydrogen's levels were 0.07 eV from measured ones on average in eight semiconductors, though in wide gaps it came out deep where a shallow state is also seen; formation energies were 0.5 eV off for Schottky and Frenkel pairs, nearly all in halides, and a like calculation of neutral oxygen vacancies was 0.8 eV off."}, "notes": ["Charges from +1 to −1 were calculated, in a supercell of 60 atoms whose images lie 9.7 Å apart. There, at one mean-value k-point, away from Γ, VASP relaxed ten defect structures with PBEsol, and then, with r²SCAN, the best at each charge that the defect held. A relaxation stops, often at its first step in the second functional, once it is predicted to gain under 4 meV more in the first or 8 meV in the second, and that gain is counted. One that runs out of steps may have up to 50 meV left. The size correction (after Kumagai and Oba) uses a static permittivity of 16 to 25 by axis.", "Only its likeliest places were calculated, so a lower one may have been missed. Only the nearest neighbours are listed, so longer bonds may be left out. In such a compound of Ta, HSE06's gap may be too wide as well as too narrow, and the levels' depths err with it. The edges' error also passes into the formation energies of charged states, and of those with a shallow or localised carrier.", "The remaining notes are on the crystal's structure and ground state.", "In a wide-gap oxide of Ti, V, Nb, Ta, Mo or W, the gap in r²SCAN is typically 0 to 15% below the measured edge of absorption, by our tests."], "values": {"host_band_gap_eV": 6.01, "stable_charges": [1, -1], "transition_levels": [{"charges": "+1/-1", "above_valence_band_eV": 4.02, "below_conduction_band_eV": 1.99}], "formation_energy_with_fermi_level_at_valence_band_top_eV": {"+1": -1.72, "-1": 6.33}, "formation_energy_with_fermi_level_in_mid_gap_eV": 1.29, "growth_for_these_energies": {"favours_the_defect": "most", "chemical_potentials_from_elements_at_0_K_eV": {"H": -0.71}, "in_equilibrium_with": ["H₂ gas at 1000 K and 1 bar"]}}, "structure": {"origin_choice": 2, "cell": {"a": 5.134, "c": 10.794}, "sites": [["Lu", "4a", 0, 0.25, 0.125], ["Ta", "4b", 0, 0.25, 0.625], ["O", "16f", 0.1848, 0.0007, 0.2834]], "relaxed_in": "r²SCAN", "starting_structure": "a guess, made by putting other elements into another crystal's structure, and relaxing or resizing it with learned potentials"}, "ground_state": {"method": "r²SCAN", "program": "our DFT code", "energy_above_hull_meV_per_atom": 14, "magnetic_order": "none"}, "notes_on_the_results": {"notes": ["Aligned by the mean electrostatic potential, HSE06's valence-band top lies 0.73 eV below r²SCAN's, and its conduction-band bottom 0.43 eV above r²SCAN's, whose gap is 4.85 eV with the supercell's settings. These values leave out spin–orbit coupling, which narrows the ground state's gap by 0.05 eV. Unless it is said below, a deep level stays put while those edges move, so its depth changes by that edge's shift.", "The level (+1/−1) takes more than one electron at once (negative U), and there the charge 0 lies 1.07 eV higher.", "At a charge of +1, it has 1 O at 1.00 Å. At a charge of −1, it has 2 Ta at 1.96 to 2.20 Å, 3 O at 2.12 to 2.26 Å and 1 Lu at 2.49 Å.", "With the Fermi level at the valence-band top, the formation energy is 3.37 eV at a charge of 0. By these runs that charge is never stable.", "H₂ is taken as no richer than at 1000 K and 1 bar, and all else is at 0 K. Steam and hydrogen's other gaseous compounds are counted only as solids at 0 K, so in a crystal that hydrogen reduces easily the true formation energy is higher. With the Fermi level less than 1.72 eV above the valence-band top its energy is below zero, so it would form until it had pushed the Fermi level back.", "The remaining notes are on the crystal's structure and ground state.", "The crystal lies 14 meV per atom above another structure of this formula, one from the Materials Project in space group P2/c."]}, "run_times": {"this_property": ["Our DFT code, r²SCAN single point (12 atoms, 75 k-points): 9 s on 4 vCPUs (Intel Xeon).", "Our DFT code, HSE06 single point with band energies (12 atoms, 32 k-points, bands at 2 k-points): 15 s on 16 vCPUs (AMD EPYC).", "Our DFT code, r²SCAN single point with band energies (12 atoms, 128 k-points, bands at 4 k-points): 12 s on 4 vCPUs (Intel Xeon).", "Our DFT code, r²SCAN DFPT Γ-point phonons, permittivity and Born charges with their ground state (12 atoms, 75 k-points, further k-points of its own for the field's response): 17 s on 16 vCPUs (AMD EPYC).", "pydefect, finite-size charge corrections, 10 runs: 2 to 3 s each on 4 vCPUs, summing to 22 s.", "Its runs, timed or not, include those on the perfect crystal, and any on an element, but not those behind its hull of competing phases."]}}